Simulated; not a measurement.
{"formula": "Cs4NaCa3Br12", "space_group": "Im-3m", "property": "relaxed structure and formation energy", "method": {"name": "r²SCAN+rVV10", "program": "dft"}, "notes": ["A learned potential took the relaxation's first steps, and DFT finished it. No distortion of lower symmetry was looked for, except any that an order of spins or orbitals brings, so the crystal may be unstable against one.", "The hull is built from a list of measured and predicted phases of these elements, in the same method. Most of those were relaxed by a learned potential and then loosely by DFT, which in a few left the potential's cell as it was.", "The states at the Fermi level are averaged over about 0.1 eV.", "A label such as Br1 counts that element's sites, in the structure's order.", "The formation energy is relative to bcc Cs, bcc Na, fcc Ca and solid Br₂.", "Our list of phases has no other structure of this formula, so none was compared."], "caution": "Some of these results are doubtful; see the notes after them.", "values": {"formation_energy_eV_per_atom": -2.034, "energy_above_hull_meV_per_atom": 52, "cohesive_energy_eV_per_atom": 3.47, "band_gap_eV": 0.0, "states_at_fermi_level_per_eV_per_atom": 0.74, "unenhanced_sommerfeld_coefficient_mJ_per_K2_per_mol_of_atoms": 1.73, "density_g_per_cm3": 3.77, "volume_Å3_per_atom": 35.98, "magnetic_order": "none", "dimensions_of_bonding": 3, "is_polar": false, "nearest_neighbours_Å": {"Ca–Br": 2.81, "Na–Br": 2.84, "Cs–Br": 3.99}, "neighbours": {"Cs": "12 Br at 3.99 Å [CsBr₁₂ cuboctahedron]", "Na": "6 Br at 2.84 Å [NaBr₆ octahedron]", "Ca": "6 Br (2 at 2.81 and 4 at 2.82 Å) [CaBr₆ octahedron]", "Br1": "2 Ca at 2.82 Å (180° apart) and 4 Cs at 3.99 Å", "Br2": "1 Ca at 2.81 Å, 1 Na at 2.84 Å and 4 Cs at 3.99 Å"}, "lowest_mixture_of_other_formulas": [{"formula": "CsCaBr3", "space_group": "I4/mcm", "share_of_atoms": 0.75, "formation_energy_eV_per_atom": -2.256, "structure_is_by_analogy": true}, {"formula": "CsBr3", "space_group": "Pnma", "share_of_atoms": 0.1, "formation_energy_eV_per_atom": -1.102, "structure_is_from": "the Materials Project"}, {"formula": "NaBr", "space_group": "Fm-3m", "share_of_atoms": 0.1, "formation_energy_eV_per_atom": -1.8, "structure_is_from": "the Materials Project"}, {"formula": "CsBr", "space_group": "Pm-3m", "share_of_atoms": 0.05, "formation_energy_eV_per_atom": -2.06, "structure_is_from": "the Materials Project"}], "energy_above_that_mixture_meV_per_atom": 52}, "structure": {"cell": {"a": 11.291}, "sites": [["Cs", "8c", 0.25, 0.25, 0.25], ["Na", "2a", 0, 0, 0], ["Ca", "6b", 0, 0.5, 0.5], ["Br", "12d", 0.25, 0, 0.5], ["Br", "12e", 0.2511, 0, 0]], "relaxed_in": "r²SCAN+rVV10", "before_relaxation": {"source": "a calculated one from the Alexandria database", "space_group": "Im-3m", "cell": {"a": 11.555}, "sites": [["Cs", "8c", 0.25, 0.25, 0.25], ["Na", "2a", 0, 0, 0], ["Ca", "6b", 0, 0.5, 0.5], ["Br", "12d", 0.25, 0, 0.5], ["Br", "12e", 0.2535, 0, 0]]}}, "notes_on_the_results": {"notes": ["Through its 6 Br, Na shares corners with 6 Ca. Through its 6 Br, Ca shares corners with 2 Na and 4 Ca (Ca–Br–Ca 180°). That count leaves out Cs.", "No moments survive from a start with parallel spins.", "Its Fermi level lies less than 0.1 eV below a gap of about 5.2 eV, with 1 hole between them for every 20 atoms. A functional without exact exchange, or a high symmetry, can spread out a carrier that the real crystal traps.", "In our runs, under 1% of the halogen-rich crystals that began from a measured structure were metals without moments. So the real crystal may distort, split its valences or take moments, and have a gap, though HSE06 seldom opened one in such a metal's own structure."], "on_the_method": {"known_error": "On compounds with a large volume per atom in our tests, it missed measured formation enthalpies by 0.06 eV per atom and volumes by 1.7% on average. Its competing phases and elements may have used any of our builds. Put on one zero, their energies agreed within 0.13 meV per atom in nine of ten, but about one magnetic run in fifty ended in another state."}}, "run_times": {"relaxation_and_ground_state": ["The learned potential PET-MAD, first guess at the structure, which DFT may not use (20 atoms): 16 s on 4 vCPUs (AMD EPYC).", "r²SCAN+rVV10 single point, 3 runs (20 atoms, 3×3×3 k-mesh): from 22 s (spin-polarised, light settings) to 33 s (spin-polarised) on 4 vCPUs (Intel Xeon), summing to 77 s.", "r²SCAN+rVV10 relaxation, 2 runs (20 atoms): 10 s (5×5×5 k-mesh, 2 steps) and 16 s (4×4×4 k-mesh, 5 steps) on 16 vCPUs (Intel Xeon).", "r²SCAN+rVV10 single point with band energies (20 atoms, 4×4×4 k-mesh, bands at 32 k-points): 14 s on 16 vCPUs (Intel Xeon).", "Together these used 17 vCPU-minutes."]}}